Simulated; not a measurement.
{"formula": "NaTl2", "space_group": "I4/mmm", "property": "electric field gradients and quadrupole couplings", "method": {"name": "r²SCAN", "program": "dft", "known_error": "In our tests on 74 crystals, 83 quadrupole couplings of various elements lay typically 10% from the measured ones, and within 25% four times in five, though small ones can be far off."}, "notes": ["The gradients are for atoms at rest. Vzz is the tensor's principal value of largest size. A coupling is the size of eQVzz/h, for the isotope's tabulated quadrupole moment Q (Stone, IAEA, INDC(NDS)-0833, 2021).", "Spin–orbit coupling is left out, which can move the gradients at and beside Tl. In our tests it moved some heavy elements' by next to nothing, and Bi's in Bi₂Se₃ by over half.", "We haven't compared a gradient at Tl with measurement, so the known error doesn't cover it."], "caution": "Some of these results are doubtful; see the notes after them.", "values": {"sites": {"Na": {"Vzz_1e21_V_per_m2": -0.06, "asymmetry": 0.0, "Vzz_axis": "along c", "isotope": "23Na", "quadrupole_coupling_size_MHz": 0.153, "highest_NQR_line_MHz": 0.076}, "Tl": {"Vzz_1e21_V_per_m2": -3.95, "asymmetry": 0.0}}}, "structure": {"cell": {"a": 3.61, "c": 12.874}, "sites": [["Na", "2a", 0, 0, 0], ["Tl", "4e", 0, 0, 0.3325]], "relaxed_in": "r²SCAN", "starting_structure": "a calculated one from the Open Quantum Materials Database"}, "ground_state": {"method": "r²SCAN", "program": "dft", "energy_above_hull_meV_per_atom": 0, "magnetic_order": "none"}, "notes_on_the_results": {"notes": ["At Tl, a coarser mesh of k-points may change the gradient by up to a quarter, or by 0.04 × 10²¹ V/m² where it is small."]}, "run_times": {"this_property": ["r²SCAN single point with electric field gradients (3 atoms, 11,979 k-points): 11 s on 16 vCPUs (Intel Xeon).", "r²SCAN single point with electric field gradients (3 atoms, 4,608 k-points): 15 s on 4 vCPUs (Intel Xeon).", "Together these used 3.9 vCPU-minutes."]}}